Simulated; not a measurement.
{"formula": "Ag3Cr(NH3)6(CN)6·2H2O", "space_group": "P-1", "property": "orbital make-up of the electronic states", "method": {"name": "r²SCAN+rVV10, with Löwdin's projections of the states", "program": "our DFT code", "known_error": "In our tests on 61 crystals, our DFT code and VASP agreed within 0.05 eV on a centre and 1 point on a share nine times in ten, but another choice of orbitals often changes a share by 10 to 60% of itself, and typically moves a centre by 0.1 eV, or by 0.3 for an early metal's d and 0.7 for a metal's p."}, "notes": ["Our DFT code projects the states on free atoms' orbitals, made orthogonal by Löwdin's method, and our own script averages over energy, so counts and shares are approximate.", "A shell's centre is the mean energy of the middle 80% of its filled states, over all its element's atoms, and its marks are the means around their 10% and 90% points. Its count includes its share of the bonds, so a formally empty shell has one too.", "What a shell has below the lowest energy that is counted, as in the 2s bands of N, O and F, is left out, so its count can be short.", "Energies are from the valence-band top, and states are counted down to −12 eV. A shell may have gaps between its marks, so its centre is a mean and needn't be a level. Weight in a distant band can pull a mark far out, and the centre too.", "The shares of the highest filled and the lowest empty state are means over any states that are degenerate with them. Those within 0.3 eV can differ, since a flatter band nearby can outweigh that state.", "The rest of the states lies in shells that aren't named, such as most elements' outer s, or in no orbital, as between the atoms. Most metals' empty p shells aren't projected on, so their neighbours' counts and shares take in part of that weight.", "The remaining notes are on the crystal's structure and ground state.", "Without a U, the gap in r²SCAN+rVV10 of a compound with moments on an open d shell can be several times too narrow.", "r²SCAN+rVV10 can choose the wrong magnetic order, or give one to a crystal that really has none."], "caution": "The crystal's structure or ground state is in some doubt; see the notes after the results.", "structure": {"cell": {"a": 6.945, "b": 7.824, "c": 8.831, "alpha": 88.46, "beta": 88.83, "gamma": 74.87}, "sites": [["Ag", "1a", 0, 0, 0], ["Ag", "2i", 0.4431, 0.8051, 0.9742], ["Cr", "1g", 0, 0.5, 0.5], ["C", "2i", 0.0883, 0.2167, 0.0622], ["C", "2i", 0.3846, 0.9349, 0.7686], ["C", "2i", 0.4654, 0.6737, 0.1798], ["O", "2i", 0.1551, 0.9798, 0.3758], ["N", "2i", 0.0138, 0.3514, 0.7007], ["N", "2i", 0.1487, 0.334, 0.1005], ["N", "2i", 0.1453, 0.6677, 0.6002], ["N", "2i", 0.2721, 0.3415, 0.429], ["N", "2i", 0.3458, 0.0041, 0.6508], ["N", "2i", 0.4765, 0.605, 0.299], ["H", "2i", 0.0627, 0.5726, 0.2137], ["H", "2i", 0.0516, 0.7879, 0.6276], ["H", "2i", 0.0433, 0.7555, 0.3105], ["H", "2i", 0.1563, 0.3016, 0.7369], ["H", "2i", 0.2507, 0.6937, 0.5277], ["H", "2i", 0.2576, 0.2889, 0.3267], ["H", "2i", 0.2199, 0.9883, 0.4721], ["H", "2i", 0.2194, 0.6135, 0.6954], ["H", "2i", 0.3342, 0.2393, 0.5015], ["H", "2i", 0.2643, 0.9555, 0.3032], ["H", "2i", 0.3724, 0.4153, 0.4106]], "relaxed_in": "r²SCAN+rVV10", "starting_structure": "a calculated one from the Materials Cloud three-dimensional crystals database, as copied in the data set Massive Atomic Diversity"}, "values": {"filled_shells": {"Ag 4d": {"electrons_per_atom": 9.7, "centre_eV": -3.0, "lower_mark_eV": -5.0, "upper_mark_eV": -1.8}, "Cr 3d": {"electrons_per_atom": 4.2, "centre_eV": -2.04, "lower_mark_eV": -5.1, "upper_mark_eV": -1.1}, "C 2p": {"electrons_per_atom": 2.6, "centre_eV": -3.61, "lower_mark_eV": -6.5, "upper_mark_eV": -2.1}, "O 2p": {"electrons_per_atom": 5.0, "centre_eV": -4.67, "lower_mark_eV": -8.5, "upper_mark_eV": -2.3}, "N 2p": {"electrons_per_atom": 4.0, "centre_eV": -4.81, "lower_mark_eV": -7.9, "upper_mark_eV": -2.4}, "H 1s": {"electrons_per_atom": 0.4, "centre_eV": -7.45, "lower_mark_eV": -8.4, "upper_mark_eV": -5.5}}, "shares_within_0.3_eV_of_the_valence_band_top_percent": {"Ag 4d": 47, "C 2p": 14, "N 2p": 6, "the rest": 32}, "shares_within_0.3_eV_of_the_conduction_band_bottom_percent": {"Cr 3d": 59, "N 2p": 14, "C 2p": 11, "H 1s": 4, "the rest": 13}, "shares_of_the_highest_filled_state_percent": {"Ag 4d": 46, "C 2p": 14, "N 2p": 8, "the rest": 31}, "shares_of_the_lowest_empty_state_percent": {"Cr 3d": 41, "C 2p": 20, "N 2p": 15, "H 1s": 6, "Ag 4d": 1, "the rest": 18}, "other_spins_edge_below_the_valence_band_top_eV": 0.0, "other_spins_edge_above_the_conduction_band_bottom_eV": 0.0, "top_and_bottom_have_opposite_spins": false}, "ground_state": {"method": "r²SCAN+rVV10", "program": "our DFT code", "energy_above_hull_meV_per_atom": 151, "magnetic_order": "ferromagnetic", "kind_of_order_is_decided_in_this_method": false}, "notes_on_the_results": {"notes": ["The remaining notes are on the crystal's structure and ground state.", "The crystal's relaxation moved far from the starting structure.", "The magnetic order is undecided, since the lowest states are too close to rank with confidence."]}, "run_times": {"this_property": ["Our DFT code, r²SCAN+rVV10 single point with density of states (46 atoms, 48 k-points, 504-point k-mesh for the density of states, spin-polarised): 6.7 min on 16 vCPUs (AMD EPYC)."]}}